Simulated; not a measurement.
{"formula": "LiCl", "space_group": "Fm-3m", "property": "relaxed structure and ground state", "method": {"name": "PBE", "program": "VASP 6.6.1", "in_general": "The crystal is relaxed with density functional theory in VASP, a plane-wave PAW code, using PBE, a GGA functional, with spin. DFT starts from a learned potential's guess (PET-MAD or PET-OMat) where that lies near the starting structure, and from the starting structure too where the guess goes far. A few collinear magnetic orders are tried wherever a moment survives, and the relaxation keeps the starting symmetry unless such an order lowers it. All this is at 0 K, for perfectly ordered crystals, without zero-point energy, spin–orbit coupling, a Hubbard U or long-range dispersion forces. VASP gives the energies, forces and stresses, and our own optimiser moves the atoms and the cell, with the stress corrected for the finite cutoff."}, "values": {"volume_Å3_per_atom": 17.11, "density_g_per_cm3": 2.06, "formation_energy_eV_per_atom": -1.844, "band_gap_eV": 6.24, "least_direct_gap_eV": 6.24, "magnetic_order": "none"}, "structure": {"cell": {"a": 5.154}, "sites": [["Li", "4a", 0, 0, 0], ["Cl", "4b", 0.5, 0.5, 0.5]], "relaxed_in": "PBE", "starting_structure": "a measured one from the Crystallography Open Database", "before_relaxation": {"space_group": "Fm-3m", "cell": {"a": 5.143}, "sites": [["Li", "4a", 0, 0, 0], ["Cl", "4b", 0.5, 0.5, 0.5]]}}, "measured": ["Measured at an unlisted temperature: a = 5.143 Å (Physikalische Zeitschrift 24, 209, 1923; COD 1010326). Cells that old were often given in kX units, and so may be 0.2% too short. The relaxed volume is 0.6% larger."], "notes_on_the_results": {"notes": ["Relaxed LiCl: space group Fm-3m, 2 atoms in the primitive cell, 17.11 Å³ per atom, 2.06 g/cm³", "Neighbours: Li has 6 Cl at 2.58 Å [LiCl₆ octahedron]. Cl has 6 Li at 2.58 Å. The shortest Li–Li distance is 3.64 Å.", "Formation energy: −1.844 eV per atom, from bcc Li (space group Im-3m) and Cl₂ molecules.", "Magnetism: no moments survive from a start with parallel spins.", "Band gap (PBE): 6.24 eV, direct, at Γ. The valence bands are as high at a point near k = (0.11, 0.11, 0), to within 0.01 eV. Here k is in the reciprocal axes of the conventional cell."]}, "run_times": {"this_calculation": ["VASP, PBE single point, 2 runs (2 atoms): 4 s (8×8×8 k-mesh) and 6 s (5×5×5 k-mesh, spin-polarised, light settings) on 16 vCPUs (AMD EPYC).", "The learned potential PET-OMat, finite-difference Hessian to precondition DFT's relaxation (2 atoms): 8 s on 4 vCPUs (AMD EPYC).", "VASP, PBE relaxation (2 atoms, 5×5×5 k-mesh, 2 steps): 7 s on 16 vCPUs (AMD EPYC).", "VASP, PBE single point with band energies (2 atoms, 7×7×7 k-mesh, bands at 77 k-points): 11 s on 16 vCPUs (AMD EPYC).", "Together these used 8.0 vCPU-minutes."]}}